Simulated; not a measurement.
{"formula": "La11In9Al4", "space_group": "Cmmm", "property": "electric field gradients and quadrupole couplings", "method": {"name": "r²SCAN", "program": "dft", "known_error": "In our tests on 74 crystals, 83 quadrupole couplings of various elements lay typically 10% from the measured ones, and within 25% four times in five, though small ones can be far off."}, "notes": ["The gradients are for atoms at rest. Vzz is the tensor's principal value of largest size. A coupling is the size of eQVzz/h, for the isotope's tabulated quadrupole moment Q (Stone, IAEA, INDC(NDS)-0833, 2021). A site's number counts its element's sites in the structure's order.", "Spin–orbit coupling is left out, which can move the gradients at and beside In. In our tests it moved some heavy elements' by next to nothing, and Bi's in Bi₂Se₃ by over half."], "caution": "Some of these results are doubtful; see the notes after them.", "values": {"sites": {"La1": {"Vzz_1e21_V_per_m2": 11.6, "asymmetry": 0.08, "isotope": "139La", "quadrupole_coupling_size_MHz": 57.9, "highest_NQR_line_MHz": 12.4}, "La2": {"Vzz_1e21_V_per_m2": -8.28, "asymmetry": 0.89, "isotope": "139La", "quadrupole_coupling_size_MHz": 41.2, "highest_NQR_line_MHz": 8.08}, "La3": {"Vzz_1e21_V_per_m2": 16.2, "asymmetry": 0.21, "isotope": "139La", "quadrupole_coupling_size_MHz": 80.7, "highest_NQR_line_MHz": 17.2}, "La4": {"Vzz_1e21_V_per_m2": -7.83, "asymmetry": 0.97, "isotope": "139La", "quadrupole_coupling_size_MHz": 39.0, "highest_NQR_line_MHz": 7.5}, "La5": {"Vzz_1e21_V_per_m2": -11.8, "asymmetry": 0.92, "isotope": "139La", "quadrupole_coupling_size_MHz": 58.6, "highest_NQR_line_MHz": 11.4}, "In1": {"Vzz_1e21_V_per_m2": -4.09, "asymmetry": 0.49, "isotope": "115In", "quadrupole_coupling_size_MHz": 76.3, "highest_NQR_line_MHz": 12.5}, "In2": {"Vzz_1e21_V_per_m2": -4.09, "asymmetry": 0.71, "isotope": "115In", "quadrupole_coupling_size_MHz": 76.4, "highest_NQR_line_MHz": 12.2}, "In3": {"Vzz_1e21_V_per_m2": -6.62, "asymmetry": 0.49, "isotope": "115In", "quadrupole_coupling_size_MHz": 124, "highest_NQR_line_MHz": 20.2}, "Al": {"Vzz_1e21_V_per_m2": -2.53, "asymmetry": 0.41, "Vzz_axis": "along c", "isotope": "27Al", "quadrupole_coupling_size_MHz": 8.95, "highest_NQR_line_MHz": 2.6}}}, "structure": {"cell": {"a": 14.202, "b": 21.373, "c": 4.596}, "sites": [["La", "2a", 0, 0, 0], ["La", "4g", 0.2943, 0, 0], ["La", "4i", 0, 0.1707, 0], ["La", "4i", 0, 0.3681, 0], ["La", "8p", 0.2345, 0.1756, 0], ["In", "2c", 0.5, 0, 0.5], ["In", "8q", 0.1075, 0.2686, 0.5], ["In", "8q", 0.1428, 0.074, 0.5], ["Al", "8q", 0.1522, 0.4005, 0.5]], "relaxed_in": "r²SCAN", "starting_structure": "a calculated one from the Alexandria database"}, "ground_state": {"method": "r²SCAN", "program": "dft", "energy_above_hull_meV_per_atom": 57, "magnetic_order": "none"}, "notes_on_the_results": {"notes": ["By Löwdin's projections, Al's p orbital along the axis of Vzz holds 0.85 electrons, and the two across it 0.68 each on average. These counts move charge from anions to cations, so they compare only between sites with like neighbours, and to about 0.03 electron. In our tests an imbalance of under 0.2 electron followed the gradient poorly.", "At La1, La2, La3, La4, La5, In1, In2 and In3, a coarser mesh of k-points may change the gradient by up to a quarter, or by 0.04 × 10²¹ V/m² where it is small.", "Where the asymmetry is near 1, Vzz's sign and axis say little."]}, "run_times": {"this_property": ["r²SCAN single point with electric field gradients, 2 runs (24 atoms): 16 s (144 k-points) and 44 s (270 k-points) on 16 vCPUs.", "r²SCAN single point (24 atoms, 144 k-points): 28 s on 16 vCPUs (AMD EPYC).", "Together these used 23 vCPU-minutes."]}}